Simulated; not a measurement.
{"formula": "LiRu2O4", "space_group": "Pnma", "property": "altermagnetism and spin splitting", "method": {"name": "r²SCAN", "program": "dft", "known_error": "Its classing of a given order agreed with a second analysis for all 137 antiferromagnets in our tests, so it is as sure as the calculated order and structure."}, "notes": ["These values belong to the calculated collinear order, which may well not be the real one, and another order would have others.", "The remaining notes are on the crystal's structure and ground state.", "Without a U, r²SCAN can turn an insulating oxide or halide with moments into a metal.", "r²SCAN can give a metal moments that are too large, or that the real one lacks, and can choose the wrong order."], "caution": "The crystal's structure or ground state is in some doubt; see the notes after the results.", "values": {"is_altermagnet": false, "largest_spin_moment_within_a_sphere_μB": 0.43, "best_other_order_less_best_altermagnet_meV_per_magnetic_atom": -11}, "structure": {"cell": {"a": 9.257, "b": 2.752, "c": 11.114}, "sites": [["Li", "4c", 0.2508, 0.25, 0.1061], ["Ru", "4c", 0.0602, 0.25, 0.3812], ["Ru", "4c", 0.0836, 0.25, 0.8931], ["O", "4c", 0.0931, 0.25, 0.5633], ["O", "4c", 0.2913, 0.25, 0.8401], ["O", "4c", 0.3828, 0.25, 0.5296], ["O", "4c", 0.4736, 0.25, 0.277]], "relaxed_in": "r²SCAN", "starting_structure": "a calculated one from the Materials Project"}, "ground_state": {"method": "r²SCAN", "program": "dft", "energy_above_hull_meV_per_atom": 74, "magnetic_order": "antiferromagnetic", "kind_of_order_is_decided_in_this_method": false}, "notes_on_the_results": {"notes": ["In the calculated order, spins are parallel out to 2.75 Å, and opposed in all of the Ru2–Ru2 pairs at 3.15 Å and in all of the Ru1–Ru1 pairs at 3.18 Å. An element's sites are numbered as they come in the structure. The real crystal's pattern can be another.", "It isn't an altermagnet, since an inversion takes one spin's atoms to the other's, which makes the two spins' bands the same at every k-point. Of the orders that were searched, the best altermagnet lies 11 meV per Ru higher. That compares the best order of each sort on the structure and k-points of the search's rougher runs, and so leaves out what each gains by relaxing.", "The remaining notes are on the crystal's structure and ground state.", "Another structure of this formula, one built by analogy with a form of LiFe₂O₄, in space group P6_3mc, lies 46 meV per atom below the crystal.", "The magnetic order is undecided, since the lowest states are too close to rank with confidence.", "The ground state leaves out spin–orbit coupling, which is strong on Ru, and can change or remove the moments, and with them the order and any gap."]}}